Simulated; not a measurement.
{"formula": "C18H12Cl2MnN6", "space_group": "P-1", "property": "electric field gradients and quadrupole couplings", "method": {"name": "r²SCAN+rVV10", "program": "dft", "known_error": "In our tests on 74 crystals, none a known magnet or with a U, 83 quadrupole couplings lay typically 10% from the measured ones, but small ones can be far off, and in four salts with nearly degenerate d orbitals Fe's Mössbauer splittings were mostly 1.6 to 3 times too large."}, "notes": ["The gradients are for atoms at rest. Vzz is the tensor's principal value of largest size. A coupling is the size of eQVzz/h, for the isotope's tabulated quadrupole moment Q (Stone, IAEA, INDC(NDS)-0833, 2021). A site's number counts its element's sites in the structure's order.", "The gradients are those of the magnetic state, whose order, uneven filling of the orbitals or slight distortion can give a site a gradient or an asymmetry that the structure's symmetry forbids. Where it makes a site's atoms differ, the largest is given. An NQR line leaves out the hyperfine field of that order, which would split it.", "Our tests had no ²H, and no ¹⁴N in a molecule. Where water or a CH₃, NH₃ or NH₄ group turns, a measured coupling is an average, and can be far smaller.", "The remaining notes are on the crystal's structure and ground state.", "Without a U, the gap in r²SCAN+rVV10 of a compound with moments on an open d shell can be several times too narrow.", "r²SCAN+rVV10 can choose the wrong magnetic order, or give one to a crystal that really has none."], "caution": "Some of these results are doubtful; see the notes after them.", "values": {"sites": {"Mn": {"Vzz_1e21_V_per_m2": -4.15, "asymmetry": 0.42, "isotope": "55Mn", "quadrupole_coupling_size_MHz": 33.1, "highest_NQR_line_MHz": 9.61}, "C1": {"Vzz_1e21_V_per_m2": 2.07, "asymmetry": 0.93}, "C2": {"Vzz_1e21_V_per_m2": 3.25, "asymmetry": 0.09}, "C3": {"Vzz_1e21_V_per_m2": 3.03, "asymmetry": 0.75}, "C4": {"Vzz_1e21_V_per_m2": 3.33, "asymmetry": 0.51}, "C5": {"Vzz_1e21_V_per_m2": 3.3, "asymmetry": 0.16}, "C6": {"Vzz_1e21_V_per_m2": 3.93, "asymmetry": 0.04}, "C7": {"Vzz_1e21_V_per_m2": 3.61, "asymmetry": 0.1}, "C8": {"Vzz_1e21_V_per_m2": 3.93, "asymmetry": 0.06}, "C9": {"Vzz_1e21_V_per_m2": 2.2, "asymmetry": 0.89}, "C10": {"Vzz_1e21_V_per_m2": 3.42, "asymmetry": 0.52}, "C11": {"Vzz_1e21_V_per_m2": 3.4, "asymmetry": 0.74}, "C12": {"Vzz_1e21_V_per_m2": 3.61, "asymmetry": 0.09}, "C13": {"Vzz_1e21_V_per_m2": 3.08, "asymmetry": 0.6}, "C14": {"Vzz_1e21_V_per_m2": 3.73, "asymmetry": 0.19}, "C15": {"Vzz_1e21_V_per_m2": 4.07, "asymmetry": 0.03}, "C16": {"Vzz_1e21_V_per_m2": 3.55, "asymmetry": 0.55}, "C17": {"Vzz_1e21_V_per_m2": 3.69, "asymmetry": 0.21}, "C18": {"Vzz_1e21_V_per_m2": 2.3, "asymmetry": 0.55}, "N1": {"Vzz_1e21_V_per_m2": -7.86, "asymmetry": 0.23, "isotope": "14N", "quadrupole_coupling_size_MHz": 3.88, "highest_NQR_line_MHz": 3.14}, "N2": {"Vzz_1e21_V_per_m2": -6.73, "asymmetry": 0.02, "isotope": "14N", "quadrupole_coupling_size_MHz": 3.33, "highest_NQR_line_MHz": 2.51}, "N3": {"Vzz_1e21_V_per_m2": -7.7, "asymmetry": 0.2, "isotope": "14N", "quadrupole_coupling_size_MHz": 3.8, "highest_NQR_line_MHz": 3.04}, "N4": {"Vzz_1e21_V_per_m2": -9.15, "asymmetry": 0.14, "isotope": "14N", "quadrupole_coupling_size_MHz": 4.52, "highest_NQR_line_MHz": 3.54}, "N5": {"Vzz_1e21_V_per_m2": -9.28, "asymmetry": 0.18, "isotope": "14N", "quadrupole_coupling_size_MHz": 4.58, "highest_NQR_line_MHz": 3.65}, "N6": {"Vzz_1e21_V_per_m2": -10.2, "asymmetry": 0.33, "isotope": "14N", "quadrupole_coupling_size_MHz": 5.06, "highest_NQR_line_MHz": 4.21}, "H1": {"Vzz_1e21_V_per_m2": 2.88, "asymmetry": 0.03, "isotope": "2H", "quadrupole_coupling_size_MHz": 0.199, "highest_NQR_line_MHz": 0.151}, "H2": {"Vzz_1e21_V_per_m2": 2.77, "asymmetry": 0.06, "isotope": "2H", "quadrupole_coupling_size_MHz": 0.192, "highest_NQR_line_MHz": 0.147}, "H3": {"Vzz_1e21_V_per_m2": 2.87, "asymmetry": 0.04, "isotope": "2H", "quadrupole_coupling_size_MHz": 0.199, "highest_NQR_line_MHz": 0.151}, "H4": {"Vzz_1e21_V_per_m2": 2.74, "asymmetry": 0.02, "isotope": "2H", "quadrupole_coupling_size_MHz": 0.189, "highest_NQR_line_MHz": 0.143}, "H5": {"Vzz_1e21_V_per_m2": 2.76, "asymmetry": 0.06, "isotope": "2H", "quadrupole_coupling_size_MHz": 0.191, "highest_NQR_line_MHz": 0.146}, "H6": {"Vzz_1e21_V_per_m2": 2.78, "asymmetry": 0.05, "isotope": "2H", "quadrupole_coupling_size_MHz": 0.192, "highest_NQR_line_MHz": 0.146}, "H7": {"Vzz_1e21_V_per_m2": 2.7, "asymmetry": 0.08, "isotope": "2H", "quadrupole_coupling_size_MHz": 0.186, "highest_NQR_line_MHz": 0.143}, "H8": {"Vzz_1e21_V_per_m2": 2.78, "asymmetry": 0.03, "isotope": "2H", "quadrupole_coupling_size_MHz": 0.192, "highest_NQR_line_MHz": 0.145}, "H9": {"Vzz_1e21_V_per_m2": 2.75, "asymmetry": 0.06, "isotope": "2H", "quadrupole_coupling_size_MHz": 0.19, "highest_NQR_line_MHz": 0.145}, "H10": {"Vzz_1e21_V_per_m2": 2.84, "asymmetry": 0.04, "isotope": "2H", "quadrupole_coupling_size_MHz": 0.196, "highest_NQR_line_MHz": 0.149}, "H11": {"Vzz_1e21_V_per_m2": 2.91, "asymmetry": 0.02, "isotope": "2H", "quadrupole_coupling_size_MHz": 0.201, "highest_NQR_line_MHz": 0.152}, "H12": {"Vzz_1e21_V_per_m2": 2.72, "asymmetry": 0.04, "isotope": "2H", "quadrupole_coupling_size_MHz": 0.188, "highest_NQR_line_MHz": 0.143}, "Cl1": {"Vzz_1e21_V_per_m2": 6.67, "asymmetry": 0.09, "Vzz_axis": "towards a neighbouring Mn", "isotope": "35Cl", "quadrupole_coupling_size_MHz": 13.2, "highest_NQR_line_MHz": 6.59}, "Cl2": {"Vzz_1e21_V_per_m2": 6.2, "asymmetry": 0.14, "Vzz_axis": "towards a neighbouring Mn", "isotope": "35Cl", "quadrupole_coupling_size_MHz": 12.2, "highest_NQR_line_MHz": 6.14}}}, "structure": {"cell": {"a": 8.647, "b": 10.471, "c": 10.646, "alpha": 66.05, "beta": 77.95, "gamma": 82.93}, "sites": [["Mn", "2i", 0.1109, 0.406, 0.2096], ["C", "2i", 0.0508, 0.725, 0.1428], ["C", "2i", 0.075, 0.8641, 0.1096], ["C", "2i", 0.0859, 0.8581, 0.7451], ["C", "2i", 0.1058, 0.3359, 0.7963], ["C", "2i", 0.1983, 0.8638, 0.3853], ["C", "2i", 0.2031, 0.7225, 0.412], ["C", "2i", 0.215, 0.943, 0.6975], ["C", "2i", 0.2244, 0.9155, 0.0447], ["C", "2i", 0.2433, 0.6731, 0.7207], ["C", "2i", 0.2459, 0.5281, 0.733], ["C", "2i", 0.3116, 0.6851, 0.0576], ["C", "2i", 0.3444, 0.8246, 0.0176], ["C", "2i", 0.336, 0.9371, 0.3195], ["C", "2i", 0.3456, 0.6596, 0.3751], ["C", "2i", 0.3633, 0.8866, 0.6618], ["C", "2i", 0.369, 0.3289, 0.7235], ["C", "2i", 0.3794, 0.7485, 0.6756], ["C", "2i", 0.4791, 0.7408, 0.3135], ["N", "2i", 0.0986, 0.7266, 0.7543], ["N", "2i", 0.1051, 0.4712, 0.7727], ["N", "2i", 0.1682, 0.6358, 0.1184], ["N", "2i", 0.2343, 0.2597, 0.7723], ["N", "2i", 0.3802, 0.4619, 0.7059], ["N", "2i", 0.4749, 0.878, 0.2847], ["H", "2i", 0.0235, 0.0705, 0.8661], ["H", "2i", 0.0328, 0.1055, 0.2227], ["H", "2i", 0.0894, 0.9161, 0.415], ["H", "2i", 0.097, 0.6631, 0.4607], ["H", "2i", 0.2018, 0.0506, 0.6883], ["H", "2i", 0.2466, 0.0247, 0.0144], ["H", "2i", 0.3335, 0.0492, 0.2928], ["H", "2i", 0.3543, 0.5499, 0.3928], ["H", "2i", 0.4038, 0.611, 0.0397], ["H", "2i", 0.4624, 0.8593, 0.9658], ["H", "2i", 0.465, 0.9507, 0.6244], ["H", "2i", 0.4935, 0.7004, 0.6504], ["Cl", "2i", 0.1961, 0.3165, 0.4248], ["Cl", "2i", 0.2782, 0.3149, 0.0624]], "relaxed_in": "r²SCAN+rVV10", "starting_structure": "a measured one from the Crystallography Open Database"}, "ground_state": {"method": "r²SCAN+rVV10", "program": "dft", "energy_above_hull_meV_per_atom": 221, "magnetic_order": "antiferromagnetic"}, "notes_on_the_results": {"notes": ["By Löwdin's projections, Cl1's p orbital along the axis of Vzz holds 1.83 electrons, and the two across it 1.93 each on average; Cl2's p orbital along the axis of Vzz holds 1.83 electrons, and the two across it 1.94 each on average. These counts move charge from anions to cations, so they compare only between sites with like neighbours, and to about 0.03 electron. In our tests an imbalance of under 0.2 electron followed the gradient poorly.", "Where the asymmetry is near 1, Vzz's sign and axis say little.", "The remaining notes are on the crystal's structure and ground state.", "Its volume ends 5% smaller than in the measured structure from which it began. The calculation leaves out thermal and zero-point expansion."]}, "run_times": {"this_property": ["r²SCAN+rVV10 single point with electric field gradients (78 atoms, 60 k-points, spin-polarised): 3.0 min on 16 vCPUs (AMD EPYC).", "r²SCAN+rVV10 single point (78 atoms, 60 k-points, spin-polarised): 9.8 min on 16 vCPUs (Intel Xeon).", "Together these used 3.4 vCPU-hours."]}}